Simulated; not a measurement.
{"formula": "HfPt", "space_group": "Cmcm", "property": "relaxed structure and ground state", "method": {"name": "PBE+D3", "program": "dft", "in_general": "The crystal is relaxed with density functional theory in a plane-wave PAW code, using PBE+D3, with spin. That is PBE, a GGA functional, with the D3(BJ) correction for dispersion forces. DFT starts from a learned potential's guess (PET-MAD or PET-OMat) where that lies near the starting structure, and from the starting structure too where the guess goes far. A few collinear magnetic orders are tried wherever a moment survives, and the relaxation keeps the starting symmetry unless such an order lowers it. All this is at 0 K, for perfectly ordered crystals, without zero-point energy, spin–orbit coupling or a Hubbard U."}, "values": {"volume_Å3_per_atom": 18.45, "density_g_per_cm3": 16.81, "formation_energy_eV_per_atom": -1.091, "band_gap_eV": 0.0, "magnetic_order": "none"}, "structure": {"cell": {"a": 3.345, "b": 10.276, "c": 4.293}, "sites": [["Hf", "4c", 0, 0.143, 0.25], ["Pt", "4c", 0, 0.408, 0.25]], "relaxed_in": "PBE+D3", "starting_structure": "a calculated one from the Materials Project", "before_relaxation": {"space_group": "Cmcm", "cell": {"a": 3.37, "b": 10.32, "c": 4.263}, "sites": [["Hf", "4c", 0, 0.1423, 0.25], ["Pt", "4c", 0, 0.4069, 0.25]]}}, "notes_on_the_results": {"notes": ["Relaxed HfPt: space group Cmcm, 4 atoms in the primitive cell, 18.45 Å³ per atom, 16.81 g/cm³", "Neighbours: Hf has 7 Pt (1 at 2.72, 4 at 2.77 and 2 at 2.94 Å) and 6 Hf (2 at 3.35 and 4 at 3.50 Å). Pt has 7 Hf (1 at 2.72, 4 at 2.77 and 2 at 2.94 Å) and 2 Pt at 2.86 Å.", "Formation energy: −1.091 eV per atom, from hcp Hf (space group P6_3/mmc) and fcc Pt (space group Fm-3m).", "Magnetism: no moments. No lower state came from starting with parallel spins.", "Band gap (PBE+D3): none, so it is a metal. The density of states at the Fermi level, averaged over about 0.1 eV, is 0.42 per eV per atom."]}, "run_times": {"this_calculation": ["PBE+D3 single point, 4 runs (4 atoms): from 4 s (432 k-points, light settings) to 9 s (144 k-points, spin-polarised) on 4 vCPUs, summing to 24 s.", "PBE+D3 relaxation (4 atoms, 540 k-points, 6 steps): 10 s on 4 vCPUs (AMD EPYC).", "PBE+D3 relaxation (4 atoms, 3,000 k-points, 6 steps): 13 s on 16 vCPUs (AMD EPYC).", "PBE+D3 single point with band energies (4 atoms, 576 k-points, bands at 490 k-points): 12 s on 4 vCPUs (AMD EPYC).", "s-dftd3, D3 dispersion energies at several volumes (4 atoms): 2 s on 4 vCPUs (AMD EPYC).", "Together these used 6.7 vCPU-minutes."]}}